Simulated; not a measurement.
{"formula": "DyUSe4", "space_group": "C2/m", "property": "band gap", "method": {"name": "HSE06, without phonons or spin–orbit coupling", "program": "our DFT code", "known_error": "We have no test on such magnets, and in our tests on four magnetic dioxides of actinides HSE06 missed the measured gap by 0.3 eV on average."}, "notes": ["Whether the gap is direct is judged in the zone of the magnetic cell, which is twice as large as the crystal's primitive cell and folds its bands.", "Real 4f levels can lie within the gap, and absorb light below it.", "Spin–orbit coupling, which is left out, splits a partly filled f shell, and may change this gap markedly.", "The remaining notes are on the crystal's structure and ground state.", "Dy is calculated as trivalent, with its 4f electrons held in the core, so their moment and levels are left out. Its PAW file is pslibrary's, regenerated with an added f projector that was set by agreement with VASP.", "A partly filled 5f shell has several states in r²SCAN, and a calculation can end in one that is up to 0.1 eV per atom above the lowest, with another gap and another ranking of the magnetic orders.", "The ground state's moments on uranium are the spins alone, without the orbital moments that spin–orbit coupling brings. The real moments on uranium, and their order, may be quite different, or they may vanish.", "r²SCAN puts the filled 5f levels of uranium too high and the empty ones too low, so the real gap may be much wider than r²SCAN's.", "The ground state's values with spin–orbit coupling are our DFT code's without it, plus the changes that VASP finds in r²SCAN, since our DFT code can't add it with our PAW files that hold 4f electrons in the core.", "r²SCAN+rVV10 can choose the wrong magnetic order, or give one to a crystal that really has none."], "caution": "The crystal's structure or ground state is in some doubt; see the notes after the results.", "values": {"band_gap_eV": 1.69, "gap_type": "indirect", "least_direct_gap_eV": 1.74, "band_gap_with_spin_orbit_eV": null}, "structure": {"cell": {"a": 12.496, "b": 4.144, "c": 7.032, "beta": 101.15}, "sites": [["Dy", "2a", 0, 0, 0], ["U", "2d", 0, 0.5, 0.5], ["Se", "4i", 0.1228, 0, 0.3871], ["Se", "4i", 0.3773, 0, 0.136]], "relaxed_in": "r²SCAN+rVV10", "starting_structure": "a calculated one from the Alexandria database"}, "ground_state": {"method": "r²SCAN+rVV10", "program": "our DFT code", "energy_above_hull_meV_per_atom": 65, "band_gap_eV": 0.95, "band_gap_with_spin_orbit_eV": 0.82, "magnetic_order_without_4f_moments": "antiferromagnetic"}, "notes_on_the_results": {"notes": ["HSE06 with spin–orbit coupling isn't set up here for magnets. The change that the coupling makes in VASP's r²SCAN would leave a gap of 1.56 eV, but what it does to this partly filled shell there needn't hold in HSE06.", "The remaining notes are on the crystal's structure and ground state.", "The ground state's band edges weren't searched for again with spin–orbit coupling, so its gap with that may be too wide."]}, "run_times": {"this_property": ["Our DFT code, HSE06 single point with band energies, 2 runs (12 atoms, 24 k-points, bands at 8 k-points, spin-polarised): 27 to 28 min each on 16 vCPUs (Intel Xeon).", "Our DFT code, PBEsol+U single point, 2 runs (12 atoms, 12 k-points, spin-polarised): 19 to 38 s each on 4 vCPUs (Intel Xeon).", "Our DFT code, PBEsol+U search for the lowest filling of the orbitals (12 atoms, 12 k-points, spin-polarised, light settings): 34 s on 4 vCPUs (Intel Xeon).", "Together these used 15 vCPU-hours."]}}